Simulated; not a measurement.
{"series": "Selective deposition: IMe [1,3-dimethylimidazol-2-ylidene] on each surface", "what_changes": "the surface", "about": "These values are gathered from the members' own records, and the series may have further members that aren't given here. A pair of members is compared in the methods that have both. The methods disagree on it if two put it in opposite orders, each by more than any stated margin, and it's otherwise too close to tell if one is within that margin. Signs are counted likewise. A percentage is null where the mean size is within the margin. Agreement between methods doesn't show that they're right.", "quantities": [{"quantity": "the whole molecule's adsorption energy, in eV", "methods_and_checks": ["Plane-wave PAW DFT on slabs in the DFT code. Learned potentials proposed the structures, r²SCAN+rVV10 converged them, and any other method is a single point on those. Energies have no zero-point terms. The fastest of the searched reactions is taken for each member, by transition-state theory at 250 °C and 10 Pa, so its sort can change along the series. No rate can exceed the gas's collisions with a site. A star marks what is bound to the surface, and an amorphous face is one small patch, whose sites may not be typical. A product can fall back until its by-product leaves, or until a further step uses it up, which is assumed to take a second. An H atom that splits off an arriving molecule on a metal is assumed not to return. This method's transition states missed our check against measurements: r²SCAN+rVV10 put 18 of 19, mostly of small molecules on silicon and metals, lower against the gas than experiments do, and was off by 0.38 eV on average (76% of their mean size, or 3.7 decades in a rate at 250 °C), and rev-vdW-DF2 by 0.30 eV (59%). A second check judged r²SCAN+rVV10's mean errors by pass marks that we fixed beforehand. Its measurements are mostly of small molecules, and its desorptions mostly of weakly bound ones, near 200 K. The 55 free-energy barriers to desorption from metals were 22% off, mostly too high, which passes, but is no better than guessing one value for all (rev-vdW-DF2 was 30% off, mostly too low, and misses). Without Au and Ag r²SCAN+rVV10's error is 32%, which would miss. The 31 on bare oxides and graphite were 18% off, which passes (rev-vdW-DF2 was 29% off, and misses). The 20 prefactors of desorption were 1.5 decades off, mostly too high, which only just passes, but is no better than guessing one value for all. The 16 free-energy barriers to a first reaction on metals were 26% off, mostly too low, which misses (rev-vdW-DF2 was 26% off, mostly too low, and misses). The 14 free-energy barriers to a layer's decomposition on metals were 51% off, mostly too high, which misses, and is no better than guessing one value for all (rev-vdW-DF2 was 50% off, and misses). The worst was four times too high, in a perfect layer that left its fragments no free site, and 3 more layers gave no value. The 10 chances that a precursor reacts at a collision were 4.2 decades off, too high in 8, which misses, and is no better than guessing one value for all (rev-vdW-DF2 was 4.0 decades off, too high in 8, and misses). About half of those references are our estimates from the dose that saturates a face, whereas the calculation is for its best site. The 12 chances that H₂ or CH₄ reacts at a collision with a metal were 1.6 decades off, too high in 12, which passes (rev-vdW-DF2 was 1.0 decades off, too high in 10, and passes). The 43 full layers' densities were 27% off, which misses. On metals the outcome was right for 42 of 43 molecules that react on heating, and 18 of 27 that leave whole, which misses. Another 5 of its slowest cases hadn't ended. No rate was checked for a precursor of Mo, Ru or Hf, on a native oxide, or for any precursor on a layer. These are calculated steps on ideal slabs, and no forecast of whether or where a film grows, even where the methods agree. A rule that we built on such steps called 22 of 50 published cases of selective deposition rightly (44%), where always saying “no selectivity” gets 25."], "members": [{"member": "amorphous Al₂O₃ with 7.2 OH per nm²", "r²SCAN+rVV10": -1.89, "rev-vdW-DF2": -1.8, "optB88-vdW": -1.99, "HSE06-D3(BJ)": -1.88, "ωB97M-V": -1.93}, {"member": "amorphous HfO₂ with 6.7 OH per nm²", "r²SCAN+rVV10": -1.7, "rev-vdW-DF2": -1.5, "optB88-vdW": -1.74, "HSE06-D3(BJ)": -1.81, "ωB97M-V": -1.78}, {"member": "amorphous SiO₂ with 4.1 OH per nm²", "note": "No bound state of the whole molecule was found."}, {"member": "amorphous Si₃N₄ with 4.3 NH₂ and 4.3 NH per nm²", "r²SCAN+rVV10": -0.96, "rev-vdW-DF2": -0.89, "optB88-vdW": -1.07, "HSE06-D3(BJ)": -1.02, "ωB97M-V": -1.01}, {"member": "bare Cu(111)", "r²SCAN+rVV10": -1.77, "rev-vdW-DF2": -1.48, "optB88-vdW": -1.54}, {"member": "bare Mo(110)", "r²SCAN+rVV10": -3.68, "rev-vdW-DF2": -3.39, "optB88-vdW": -3.25}, {"member": "bare Ru(0001)", "r²SCAN+rVV10": -3.14, "rev-vdW-DF2": -2.76, "optB88-vdW": -2.58}, {"member": "bare TiN(100)", "r²SCAN+rVV10": -1.58, "rev-vdW-DF2": -1.41, "optB88-vdW": -1.52}, {"member": "bare W(110)", "r²SCAN+rVV10": -4.1, "rev-vdW-DF2": -3.63, "optB88-vdW": -3.43}, {"member": "methylated amorphous SiO₂ (a model of SiOCH), with 2.8 Si–CH₃ and 1.4 OH per nm²", "r²SCAN+rVV10": -1.26, "rev-vdW-DF2": -1.23, "optB88-vdW": -1.44, "HSE06-D3(BJ)": -1.31, "ωB97M-V": -1.19}], "agreement": {"margin": 0.03, "all methods": {"on_each_member's_sign": {"agree": 9, "disagree": 0}, "on_each_pair's_order": {"agree": 34, "disagree": 1, "too_close_to_tell": 1}}, "rev-vdW-DF2 against r²SCAN+rVV10": {"on_each_member's_sign": {"agree": 9, "disagree": 0}, "on_each_pair's_order": {"agree": 35, "disagree": 0, "too_close_to_tell": 1}, "mean_difference": 0.221, "mean_absolute_difference_as_percent_of_the_mean_size": 9.9, "mean_absolute_difference_in_changes_between_members_as_percent_of_their_mean_size": 13.9}, "optB88-vdW against r²SCAN+rVV10": {"on_each_member's_sign": {"agree": 9, "disagree": 0}, "on_each_pair's_order": {"agree": 34, "disagree": 1, "too_close_to_tell": 1}, "mean_difference": 0.169, "mean_absolute_difference_as_percent_of_the_mean_size": 11.9, "mean_absolute_difference_in_changes_between_members_as_percent_of_their_mean_size": 29.1}, "HSE06-D3(BJ) against r²SCAN+rVV10": {"on_each_member's_sign": {"agree": 4, "disagree": 0}, "on_each_pair's_order": {"agree": 6, "disagree": 0}, "mean_difference": -0.0525, "mean_absolute_difference_as_percent_of_the_mean_size": 4.0, "mean_absolute_difference_in_changes_between_members_as_percent_of_their_mean_size": 11.5}, "ωB97M-V against r²SCAN+rVV10": {"on_each_member's_sign": {"agree": 4, "disagree": 0}, "on_each_pair's_order": {"agree": 6, "disagree": 0}, "mean_difference": -0.025, "mean_absolute_difference_as_percent_of_the_mean_size": 4.1, "mean_absolute_difference_in_changes_between_members_as_percent_of_their_mean_size": 14.2}}}, {"quantity": "the energy of the fastest reaction's top, from the reactants, in eV", "methods_and_checks": ["Plane-wave PAW DFT on slabs in the DFT code. Learned potentials proposed the structures, r²SCAN+rVV10 converged them, and any other method is a single point on those. Energies have no zero-point terms. The fastest of the searched reactions is taken for each member, by transition-state theory at 250 °C and 10 Pa, so its sort can change along the series. No rate can exceed the gas's collisions with a site. A star marks what is bound to the surface, and an amorphous face is one small patch, whose sites may not be typical. A product can fall back until its by-product leaves, or until a further step uses it up, which is assumed to take a second. An H atom that splits off an arriving molecule on a metal is assumed not to return. This method's transition states missed our check against measurements: r²SCAN+rVV10 put 18 of 19, mostly of small molecules on silicon and metals, lower against the gas than experiments do, and was off by 0.38 eV on average (76% of their mean size, or 3.7 decades in a rate at 250 °C), and rev-vdW-DF2 by 0.30 eV (59%). A second check judged r²SCAN+rVV10's mean errors by pass marks that we fixed beforehand. Its measurements are mostly of small molecules, and its desorptions mostly of weakly bound ones, near 200 K. The 55 free-energy barriers to desorption from metals were 22% off, mostly too high, which passes, but is no better than guessing one value for all (rev-vdW-DF2 was 30% off, mostly too low, and misses). Without Au and Ag r²SCAN+rVV10's error is 32%, which would miss. The 31 on bare oxides and graphite were 18% off, which passes (rev-vdW-DF2 was 29% off, and misses). The 20 prefactors of desorption were 1.5 decades off, mostly too high, which only just passes, but is no better than guessing one value for all. The 16 free-energy barriers to a first reaction on metals were 26% off, mostly too low, which misses (rev-vdW-DF2 was 26% off, mostly too low, and misses). The 14 free-energy barriers to a layer's decomposition on metals were 51% off, mostly too high, which misses, and is no better than guessing one value for all (rev-vdW-DF2 was 50% off, and misses). The worst was four times too high, in a perfect layer that left its fragments no free site, and 3 more layers gave no value. The 10 chances that a precursor reacts at a collision were 4.2 decades off, too high in 8, which misses, and is no better than guessing one value for all (rev-vdW-DF2 was 4.0 decades off, too high in 8, and misses). About half of those references are our estimates from the dose that saturates a face, whereas the calculation is for its best site. The 12 chances that H₂ or CH₄ reacts at a collision with a metal were 1.6 decades off, too high in 12, which passes (rev-vdW-DF2 was 1.0 decades off, too high in 10, and passes). The 43 full layers' densities were 27% off, which misses. On metals the outcome was right for 42 of 43 molecules that react on heating, and 18 of 27 that leave whole, which misses. Another 5 of its slowest cases hadn't ended. No rate was checked for a precursor of Mo, Ru or Hf, on a native oxide, or for any precursor on a layer. These are calculated steps on ideal slabs, and no forecast of whether or where a film grows, even where the methods agree. A rule that we built on such steps called 22 of 50 published cases of selective deposition rightly (44%), where always saying “no selectivity” gets 25."], "members": [{"member": "amorphous Al₂O₃ with 7.2 OH per nm²", "note": "O–H* + IMe → O* and (IMe·H)*. A path with no barrier was found."}, {"member": "amorphous HfO₂ with 6.7 OH per nm²", "note": "O–H* + IMe → O* and (IMe·H)*.", "r²SCAN+rVV10": -1.3, "rev-vdW-DF2": -1.21, "optB88-vdW": -1.42, "HSE06-D3(BJ)": -1.43, "ωB97M-V": -1.2}, {"member": "amorphous SiO₂ with 4.1 OH per nm²", "note": "O–H* + IMe → O* and (IMe·H)*. A path with no barrier was found."}, {"member": "amorphous Si₃N₄ with 4.3 NH₂ and 4.3 NH per nm²", "note": "N–H* + IMe → N* and (IMe·H)*.", "r²SCAN+rVV10": -0.5, "rev-vdW-DF2": -0.48, "optB88-vdW": -0.61, "HSE06-D3(BJ)": -0.54, "ωB97M-V": -0.38}, {"member": "bare Cu(111)", "note": "IMe → C₅H₇N₂* + H*, by C–H scission.", "r²SCAN+rVV10": -0.68, "rev-vdW-DF2": -0.31, "optB88-vdW": -0.27}, {"member": "bare Mo(110)", "note": "IMe → C₅H₇N₂* + H*, by C–H scission.", "r²SCAN+rVV10": -2.71, "rev-vdW-DF2": -2.45, "optB88-vdW": -2.25}, {"member": "bare Ru(0001)", "note": "IMe → C₅H₇N₂* + H*, by C–H scission.", "r²SCAN+rVV10": -2.39, "rev-vdW-DF2": -2.08, "optB88-vdW": -1.97}, {"member": "bare TiN(100)", "note": "IMe → C₅H₇N₂* + H*, by C–H scission, on the face's metal atoms. Another reaction is quicker, but mostly turns back (IMe → C₅H₈N₂*, with new covalent bonds).", "r²SCAN+rVV10": -0.07, "rev-vdW-DF2": 0.08, "optB88-vdW": -0.03}, {"member": "bare W(110)", "note": "IMe → C₅H₇N₂* + H*, by C–H scission.", "r²SCAN+rVV10": -3.04, "rev-vdW-DF2": -2.61, "optB88-vdW": -2.34}, {"member": "methylated amorphous SiO₂ (a model of SiOCH), with 2.8 Si–CH₃ and 1.4 OH per nm²", "note": "O–H* + IMe → O* and (IMe·H)*.", "r²SCAN+rVV10": -1.25, "rev-vdW-DF2": -1.25, "optB88-vdW": -1.44, "HSE06-D3(BJ)": -1.3, "ωB97M-V": -1.15}], "agreement": {"margin": 0.03, "all methods": {"on_each_member's_sign": {"agree": 7, "disagree": 1}, "on_each_pair's_order": {"agree": 26, "disagree": 2}}, "rev-vdW-DF2 against r²SCAN+rVV10": {"on_each_member's_sign": {"agree": 7, "disagree": 1}, "on_each_pair's_order": {"agree": 26, "disagree": 2}, "mean_difference": 0.204, "mean_absolute_difference_as_percent_of_the_mean_size": 13.7, "mean_absolute_difference_in_changes_between_members_as_percent_of_their_mean_size": 14.9}, "optB88-vdW against r²SCAN+rVV10": {"on_each_member's_sign": {"agree": 7, "disagree": 0, "too_close_to_tell": 1}, "on_each_pair's_order": {"agree": 26, "disagree": 1, "too_close_to_tell": 1}, "mean_difference": 0.201, "mean_absolute_difference_as_percent_of_the_mean_size": 20.5, "mean_absolute_difference_in_changes_between_members_as_percent_of_their_mean_size": 30.0}, "HSE06-D3(BJ) against r²SCAN+rVV10": {"on_each_member's_sign": {"agree": 3, "disagree": 0}, "on_each_pair's_order": {"agree": 3, "disagree": 0}, "mean_difference": -0.0733, "mean_absolute_difference_as_percent_of_the_mean_size": 7.2, "mean_absolute_difference_in_changes_between_members_as_percent_of_their_mean_size": 11.2}, "ωB97M-V against r²SCAN+rVV10": {"on_each_member's_sign": {"agree": 3, "disagree": 0}, "on_each_pair's_order": {"agree": 3, "disagree": 0}, "mean_difference": 0.107, "mean_absolute_difference_as_percent_of_the_mean_size": 10.5, "mean_absolute_difference_in_changes_between_members_as_percent_of_their_mean_size": 2.5}}}, {"quantity": "the fastest reaction's effective free-energy barrier G at 250 °C and 10 Pa, in eV, such that its rate for a site is (kT/h) exp(−G/kT)", "methods_and_checks": ["Plane-wave PAW DFT on slabs in the DFT code. Learned potentials proposed the structures, r²SCAN+rVV10 converged them, and any other method is a single point on those. Energies have no zero-point terms. The fastest of the searched reactions is taken for each member, by transition-state theory at 250 °C and 10 Pa, so its sort can change along the series. No rate can exceed the gas's collisions with a site. A star marks what is bound to the surface, and an amorphous face is one small patch, whose sites may not be typical. A product can fall back until its by-product leaves, or until a further step uses it up, which is assumed to take a second. An H atom that splits off an arriving molecule on a metal is assumed not to return. This method's transition states missed our check against measurements: r²SCAN+rVV10 put 18 of 19, mostly of small molecules on silicon and metals, lower against the gas than experiments do, and was off by 0.38 eV on average (76% of their mean size, or 3.7 decades in a rate at 250 °C), and rev-vdW-DF2 by 0.30 eV (59%). A second check judged r²SCAN+rVV10's mean errors by pass marks that we fixed beforehand. Its measurements are mostly of small molecules, and its desorptions mostly of weakly bound ones, near 200 K. The 55 free-energy barriers to desorption from metals were 22% off, mostly too high, which passes, but is no better than guessing one value for all (rev-vdW-DF2 was 30% off, mostly too low, and misses). Without Au and Ag r²SCAN+rVV10's error is 32%, which would miss. The 31 on bare oxides and graphite were 18% off, which passes (rev-vdW-DF2 was 29% off, and misses). The 20 prefactors of desorption were 1.5 decades off, mostly too high, which only just passes, but is no better than guessing one value for all. The 16 free-energy barriers to a first reaction on metals were 26% off, mostly too low, which misses (rev-vdW-DF2 was 26% off, mostly too low, and misses). The 14 free-energy barriers to a layer's decomposition on metals were 51% off, mostly too high, which misses, and is no better than guessing one value for all (rev-vdW-DF2 was 50% off, and misses). The worst was four times too high, in a perfect layer that left its fragments no free site, and 3 more layers gave no value. The 10 chances that a precursor reacts at a collision were 4.2 decades off, too high in 8, which misses, and is no better than guessing one value for all (rev-vdW-DF2 was 4.0 decades off, too high in 8, and misses). About half of those references are our estimates from the dose that saturates a face, whereas the calculation is for its best site. The 12 chances that H₂ or CH₄ reacts at a collision with a metal were 1.6 decades off, too high in 12, which passes (rev-vdW-DF2 was 1.0 decades off, too high in 10, and passes). The 43 full layers' densities were 27% off, which misses. On metals the outcome was right for 42 of 43 molecules that react on heating, and 18 of 27 that leave whole, which misses. Another 5 of its slowest cases hadn't ended. No rate was checked for a precursor of Mo, Ru or Hf, on a native oxide, or for any precursor on a layer. These are calculated steps on ideal slabs, and no forecast of whether or where a film grows, even where the methods agree. A rule that we built on such steps called 22 of 50 published cases of selective deposition rightly (44%), where always saying “no selectivity” gets 25."], "members": [{"member": "amorphous Al₂O₃ with 7.2 OH per nm²", "note": "O–H* + IMe → O* and (IMe·H)*. A path with no barrier was found. No value is given, since a reaction is crossed far faster than any lasts, so that the rate would rest on what happens next."}, {"member": "amorphous HfO₂ with 6.7 OH per nm²", "note": "O–H* + IMe → O* and (IMe·H)*. No value is given, since a reaction is crossed far faster than any lasts, so that the rate would rest on what happens next."}, {"member": "amorphous SiO₂ with 4.1 OH per nm²", "note": "O–H* + IMe → O* and (IMe·H)*. A path with no barrier was found. In r²SCAN+rVV10 that rate is 10^4.4 s⁻¹.", "r²SCAN+rVV10": 0.9, "rev-vdW-DF2": 0.9, "optB88-vdW": 0.9, "HSE06-D3(BJ)": 0.9, "ωB97M-V": 0.92}, {"member": "amorphous Si₃N₄ with 4.3 NH₂ and 4.3 NH per nm²", "note": "N–H* + IMe → N* and (IMe·H)*. No value is given, since a reaction is crossed far faster than any lasts, so that the rate would rest on what happens next."}, {"member": "bare Cu(111)", "note": "IMe → C₅H₇N₂* + H*, by C–H scission. In r²SCAN+rVV10 that rate is 10^3.3 s⁻¹. By r²SCAN+rVV10 at 250 °C its H could return within a second, so its rate holds only if that H is carried off.", "r²SCAN+rVV10": 1.01, "rev-vdW-DF2": 1.1, "optB88-vdW": 1.19}, {"member": "bare Mo(110)", "note": "IMe → C₅H₇N₂* + H*, by C–H scission. In r²SCAN+rVV10 that rate is 10^4.3 s⁻¹. Even unreacted, the molecule stays bound for over a second.", "r²SCAN+rVV10": 0.91, "rev-vdW-DF2": 0.9, "optB88-vdW": 0.92}, {"member": "bare Ru(0001)", "note": "IMe → C₅H₇N₂* + H*, by C–H scission. In r²SCAN+rVV10 that rate is 10^4.4 s⁻¹. By r²SCAN+rVV10 at 250 °C its H could return within a second, so its rate holds only if that H is carried off. Even unreacted, the molecule stays bound for over a second.", "r²SCAN+rVV10": 0.9, "rev-vdW-DF2": 0.9, "optB88-vdW": 0.9}, {"member": "bare TiN(100)", "note": "IMe → C₅H₇N₂* + H*, by C–H scission, on the face's metal atoms. Another reaction is quicker, but mostly turns back (IMe → C₅H₈N₂*, with new covalent bonds). In r²SCAN+rVV10 that rate is 10^-0.4 s⁻¹.", "r²SCAN+rVV10": 1.39, "rev-vdW-DF2": 1.46, "optB88-vdW": 1.4}, {"member": "bare W(110)", "note": "IMe → C₅H₇N₂* + H*, by C–H scission. In r²SCAN+rVV10 that rate is 10^3.8 s⁻¹. Even unreacted, the molecule stays bound for over a second.", "r²SCAN+rVV10": 0.96, "rev-vdW-DF2": 0.93, "optB88-vdW": 0.99}, {"member": "methylated amorphous SiO₂ (a model of SiOCH), with 2.8 Si–CH₃ and 1.4 OH per nm²", "note": "O–H* + IMe → O* and (IMe·H)*. No value is given, since a reaction is crossed far faster than any lasts, so that the rate would rest on what happens next."}], "agreement": {"margin": 0.05, "all methods": {"on_each_member's_sign": {"agree": 6, "disagree": 0}, "on_each_pair's_order": {"agree": 8, "disagree": 0, "too_close_to_tell": 7}}, "rev-vdW-DF2 against r²SCAN+rVV10": {"on_each_member's_sign": {"agree": 6, "disagree": 0}, "on_each_pair's_order": {"agree": 8, "disagree": 0, "too_close_to_tell": 7}, "mean_difference": 0.02, "mean_absolute_difference_as_percent_of_the_mean_size": 3.3, "mean_absolute_difference_in_changes_between_members_as_percent_of_their_mean_size": 29.7}, "optB88-vdW against r²SCAN+rVV10": {"on_each_member's_sign": {"agree": 6, "disagree": 0}, "on_each_pair's_order": {"agree": 10, "disagree": 0, "too_close_to_tell": 5}, "mean_difference": 0.0383, "mean_absolute_difference_as_percent_of_the_mean_size": 3.8, "mean_absolute_difference_in_changes_between_members_as_percent_of_their_mean_size": 35.0}}}, {"quantity": "the fastest reaction's barrier from the bound molecule, in eV", "methods_and_checks": ["Plane-wave PAW DFT on slabs in the DFT code. Learned potentials proposed the structures, r²SCAN+rVV10 converged them, and any other method is a single point on those. Energies have no zero-point terms. The fastest of the searched reactions is taken for each member, by transition-state theory at 250 °C and 10 Pa, so its sort can change along the series. No rate can exceed the gas's collisions with a site. A star marks what is bound to the surface, and an amorphous face is one small patch, whose sites may not be typical. A product can fall back until its by-product leaves, or until a further step uses it up, which is assumed to take a second. An H atom that splits off an arriving molecule on a metal is assumed not to return. This method's transition states missed our check against measurements: r²SCAN+rVV10 put 18 of 19, mostly of small molecules on silicon and metals, lower against the gas than experiments do, and was off by 0.38 eV on average (76% of their mean size, or 3.7 decades in a rate at 250 °C), and rev-vdW-DF2 by 0.30 eV (59%). A second check judged r²SCAN+rVV10's mean errors by pass marks that we fixed beforehand. Its measurements are mostly of small molecules, and its desorptions mostly of weakly bound ones, near 200 K. The 55 free-energy barriers to desorption from metals were 22% off, mostly too high, which passes, but is no better than guessing one value for all (rev-vdW-DF2 was 30% off, mostly too low, and misses). Without Au and Ag r²SCAN+rVV10's error is 32%, which would miss. The 31 on bare oxides and graphite were 18% off, which passes (rev-vdW-DF2 was 29% off, and misses). The 20 prefactors of desorption were 1.5 decades off, mostly too high, which only just passes, but is no better than guessing one value for all. The 16 free-energy barriers to a first reaction on metals were 26% off, mostly too low, which misses (rev-vdW-DF2 was 26% off, mostly too low, and misses). The 14 free-energy barriers to a layer's decomposition on metals were 51% off, mostly too high, which misses, and is no better than guessing one value for all (rev-vdW-DF2 was 50% off, and misses). The worst was four times too high, in a perfect layer that left its fragments no free site, and 3 more layers gave no value. The 10 chances that a precursor reacts at a collision were 4.2 decades off, too high in 8, which misses, and is no better than guessing one value for all (rev-vdW-DF2 was 4.0 decades off, too high in 8, and misses). About half of those references are our estimates from the dose that saturates a face, whereas the calculation is for its best site. The 12 chances that H₂ or CH₄ reacts at a collision with a metal were 1.6 decades off, too high in 12, which passes (rev-vdW-DF2 was 1.0 decades off, too high in 10, and passes). The 43 full layers' densities were 27% off, which misses. On metals the outcome was right for 42 of 43 molecules that react on heating, and 18 of 27 that leave whole, which misses. Another 5 of its slowest cases hadn't ended. No rate was checked for a precursor of Mo, Ru or Hf, on a native oxide, or for any precursor on a layer. These are calculated steps on ideal slabs, and no forecast of whether or where a film grows, even where the methods agree. A rule that we built on such steps called 22 of 50 published cases of selective deposition rightly (44%), where always saying “no selectivity” gets 25."], "members": [{"member": "amorphous HfO₂ with 6.7 OH per nm²", "note": "O–H* + IMe → O* and (IMe·H)*.", "r²SCAN+rVV10": 0.4, "rev-vdW-DF2": 0.29, "optB88-vdW": 0.32, "HSE06-D3(BJ)": 0.38, "ωB97M-V": 0.58}, {"member": "amorphous Si₃N₄ with 4.3 NH₂ and 4.3 NH per nm²", "note": "N–H* + IMe → N* and (IMe·H)*.", "r²SCAN+rVV10": 0.46, "rev-vdW-DF2": 0.42, "optB88-vdW": 0.46, "HSE06-D3(BJ)": 0.48, "ωB97M-V": 0.63}, {"member": "bare Cu(111)", "note": "IMe → C₅H₇N₂* + H*, by C–H scission.", "r²SCAN+rVV10": 1.09, "rev-vdW-DF2": 1.17, "optB88-vdW": 1.27}, {"member": "bare Mo(110)", "note": "IMe → C₅H₇N₂* + H*, by C–H scission.", "r²SCAN+rVV10": 0.97, "rev-vdW-DF2": 0.94, "optB88-vdW": 1.01}, {"member": "bare Ru(0001)", "note": "IMe → C₅H₇N₂* + H*, by C–H scission.", "r²SCAN+rVV10": 0.74, "rev-vdW-DF2": 0.68, "optB88-vdW": 0.62}, {"member": "bare TiN(100)", "note": "IMe → C₅H₇N₂* + H*, by C–H scission, on the face's metal atoms. Another reaction is quicker, but mostly turns back (IMe → C₅H₈N₂*, with new covalent bonds).", "r²SCAN+rVV10": 1.51, "rev-vdW-DF2": 1.49, "optB88-vdW": 1.5}, {"member": "bare W(110)", "note": "IMe → C₅H₇N₂* + H*, by C–H scission.", "r²SCAN+rVV10": 1.07, "rev-vdW-DF2": 1.02, "optB88-vdW": 1.1}, {"member": "methylated amorphous SiO₂ (a model of SiOCH), with 2.8 Si–CH₃ and 1.4 OH per nm²", "note": "O–H* + IMe → O* and (IMe·H)*.", "r²SCAN+rVV10": 0.0, "rev-vdW-DF2": -0.01, "optB88-vdW": -0.01, "HSE06-D3(BJ)": 0.01, "ωB97M-V": 0.04}], "agreement": {"margin": 0.03, "all methods": {"on_each_member's_sign": {"agree": 7, "disagree": 0, "too_close_to_tell": 1}, "on_each_pair's_order": {"agree": 27, "disagree": 0, "too_close_to_tell": 1}}, "rev-vdW-DF2 against r²SCAN+rVV10": {"on_each_member's_sign": {"agree": 7, "disagree": 0, "too_close_to_tell": 1}, "on_each_pair's_order": {"agree": 27, "disagree": 0, "too_close_to_tell": 1}, "mean_difference": -0.03, "mean_absolute_difference_as_percent_of_the_mean_size": 6.4, "mean_absolute_difference_in_changes_between_members_as_percent_of_their_mean_size": 10.4}, "optB88-vdW against r²SCAN+rVV10": {"on_each_member's_sign": {"agree": 7, "disagree": 0, "too_close_to_tell": 1}, "on_each_pair's_order": {"agree": 27, "disagree": 0, "too_close_to_tell": 1}, "mean_difference": 0.00375, "mean_absolute_difference_as_percent_of_the_mean_size": 7.5, "mean_absolute_difference_in_changes_between_members_as_percent_of_their_mean_size": 17.6}, "HSE06-D3(BJ) against r²SCAN+rVV10": {"on_each_member's_sign": {"agree": 2, "disagree": 0, "too_close_to_tell": 1}, "on_each_pair's_order": {"agree": 3, "disagree": 0}, "mean_difference": 0.00333, "mean_absolute_difference_as_percent_of_the_mean_size": 5.8, "mean_absolute_difference_in_changes_between_members_as_percent_of_their_mean_size": 8.7}, "ωB97M-V against r²SCAN+rVV10": {"on_each_member's_sign": {"agree": 2, "disagree": 0, "too_close_to_tell": 1}, "on_each_pair's_order": {"agree": 3, "disagree": 0}, "mean_difference": 0.13, "mean_absolute_difference_as_percent_of_the_mean_size": 45.3, "mean_absolute_difference_in_changes_between_members_as_percent_of_their_mean_size": 30.4}}}]}